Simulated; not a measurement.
{"formula": "C13H13N4O7P", "space_group": "P-1", "property": "orbital make-up of the electronic states", "method": {"name": "r²SCAN+rVV10, with Löwdin's projections of the states", "program": "our DFT code", "known_error": "In our tests on 61 crystals, our DFT code and VASP agreed within 0.05 eV on a centre and 1 point on a share nine times in ten, but another choice of orbitals often changes a share by 10 to 60% of itself, and typically moves a centre by 0.1 eV, or by 0.3 for an early metal's d and 0.7 for a metal's p."}, "notes": ["Our DFT code projects the states on free atoms' orbitals, made orthogonal by Löwdin's method, and our own script averages over energy, so counts and shares are approximate.", "A shell's centre is the mean energy of the middle 80% of its filled states, over all its element's atoms, and its marks are the means around their 10% and 90% points. Its count includes its share of the bonds, so a formally empty shell has one too.", "Energies are from the valence-band top, and states are counted down to −12 eV. A shell may have gaps between its marks, so its centre is a mean and needn't be a level. Weight in a distant band can pull a mark far out, and the centre too.", "The shares of the highest filled and the lowest empty state are means over any states that are degenerate with them. Those within 0.3 eV can differ, since a flatter band nearby can outweigh that state.", "The rest of the states lies in shells that aren't named, such as most elements' outer s, or in no orbital, as between the atoms."], "caution": "Some of these results are doubtful; see the notes after them.", "structure": {"cell": {"a": 8.087, "b": 8.498, "c": 11.41, "alpha": 68.82, "beta": 89.59, "gamma": 85.15}, "sites": [["C", "2i", 0.0317, 0.0977, 0.2227], ["C", "2i", 0.1777, 0.6027, 0.0489], ["C", "2i", 0.2021, 0.7525, 0.0681], ["C", "2i", 0.2112, 0.5287, 0.5238], ["C", "2i", 0.215, 0.3556, 0.5557], ["C", "2i", 0.2269, 0.8807, 0.0869], ["C", "2i", 0.2506, 0.5598, 0.9557], ["C", "2i", 0.2741, 0.2029, 0.8648], ["C", "2i", 0.3002, 0.6277, 0.4217], ["C", "2i", 0.3023, 0.2793, 0.4826], ["C", "2i", 0.3576, 0.6608, 0.8644], ["C", "2i", 0.3887, 0.5516, 0.3509], ["C", "2i", 0.3901, 0.3756, 0.3757], ["H", "2i", 0.0551, 0.9712, 0.8085], ["H", "2i", 0.0335, 0.7966, 0.7596], ["H", "2i", 0.0985, 0.0151, 0.3085], ["H", "2i", 0.0995, 0.5158, 0.1147], ["H", "2i", 0.1416, 0.2045, 0.884], ["H", "2i", 0.1454, 0.2791, 0.6336], ["H", "2i", 0.2279, 0.4389, 0.9507], ["H", "2i", 0.302, 0.3288, 0.8039], ["H", "2i", 0.299, 0.763, 0.3991], ["H", "2i", 0.3123, 0.11, 0.8225], ["H", "2i", 0.3818, 0.7866, 0.8615], ["H", "2i", 0.4552, 0.6276, 0.2711], ["H", "2i", 0.4594, 0.1856, 0.307], ["P", "2i", 0.3022, 0.053, 0.1089], ["O", "2i", 0.0431, 0.5202, 0.6897], ["O", "2i", 0.0837, 0.7652, 0.5489], ["O", "2i", 0.1459, 0.1688, 0.1226], ["O", "2i", 0.2563, 0.0181, 0.6277], ["O", "2i", 0.3413, 0.032, 0.444], ["O", "2i", 0.372, 0.1637, 0.9793], ["O", "2i", 0.4274, 0.0055, 0.2116], ["N", "2i", 0.1071, 0.6099, 0.5926], ["N", "2i", 0.299, 0.0981, 0.5209], ["N", "2i", 0.4254, 0.5964, 0.7865], ["N", "2i", 0.4748, 0.3073, 0.2996]], "relaxed_in": "r²SCAN+rVV10", "starting_structure": "a measured one from the Crystallography Open Database"}, "values": {"filled_shells": {"C 2p": {"electrons_per_atom": 2.7, "centre_eV": -5.18, "lower_mark_eV": -9.3, "upper_mark_eV": -1.6}, "H 1s": {"electrons_per_atom": 0.6, "centre_eV": -5.75, "lower_mark_eV": -9.3, "upper_mark_eV": -2.7}, "P 3p": {"electrons_per_atom": 1.3, "centre_eV": -6.93, "lower_mark_eV": -10.2, "upper_mark_eV": -3.0}, "O 2p": {"electrons_per_atom": 4.4, "centre_eV": -3.95, "lower_mark_eV": -8.4, "upper_mark_eV": -1.7}, "N 2p": {"electrons_per_atom": 2.5, "centre_eV": -6.49, "lower_mark_eV": -9.4, "upper_mark_eV": -1.3}}, "shares_within_0.3_eV_of_the_valence_band_top_percent": {"C 2p": 61, "N 2p": 28, "O 2p": 10, "the rest": 1}, "shares_within_0.3_eV_of_the_conduction_band_bottom_percent": {"O 2p": 36, "C 2p": 36, "N 2p": 25, "the rest": 3}, "shares_of_the_highest_filled_state_percent": {"C 2p": 61, "N 2p": 28, "O 2p": 10, "the rest": 1}, "shares_of_the_lowest_empty_state_percent": {"C 2p": 52, "O 2p": 24, "N 2p": 20, "H 1s": 1, "the rest": 3}}, "ground_state": {"method": "r²SCAN+rVV10", "program": "our DFT code", "energy_above_hull_meV_per_atom": 510, "magnetic_order": "none"}, "notes_on_the_results": {"notes": ["What a shell has below the lowest energy that is counted, as in the 2s bands of N, O and F, is left out, so its count can be short. That limit may run through a band here, so the marks and centres of P 3p may depend on it.", "The remaining notes are on the crystal's structure and ground state.", "Its volume ends 5% smaller than in the measured structure from which it began. The calculation leaves out thermal and zero-point expansion.", "In our tests on crystals of molecules, so narrow a gap in r²SCAN+rVV10 was typically 25 to 40% narrower than HSE06's, which may itself be too narrow."]}, "run_times": {"this_property": ["Our DFT code, r²SCAN+rVV10 single point with density of states (76 atoms, 36 k-points, 294-point k-mesh for the density of states): 3.1 min on 16 vCPUs (AMD EPYC)."]}}